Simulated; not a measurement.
{"formula": "MoCoSi", "space_group": "P2_1/m", "property": "Bader charges", "method": {"name": "r²SCAN, with Bader's analysis of the density", "program": "our DFT code", "known_error": "In our tests on over 100 crystals, our DFT code's and VASP's mean charges of an element differed by 0.01 e in the median, and by about 0.3 e at most, in perchlorates, where our DFT code's match a calculation with all the electrons."}, "notes": ["Sites are numbered by element in the order of the structure's list, and are given only where an element's atoms differ by 0.05 e or more.", "A Bader charge is not an oxidation state: in a salt it's usually smaller, and in an alloy it also counts how the atoms share the space.", "Our own script averages the atoms' charges, and gives any maximum of the density on a bond between two like atoms of a non-metal or metalloid to those atoms.", "Electrons between the atoms, as in an electride, count as an atom's unless the density has a maximum there.", "The remaining notes are on the crystal's structure and ground state.", "r²SCAN puts the magnetic metals Cr, Fe and Co too low in energy beside many of their compounds, so one that has been made can seem unstable, most of all where that element is among its competing phases.", "r²SCAN can give a metal moments that are too large, or that the real one lacks, and can choose the wrong order."], "caution": "The crystal's structure or ground state is in some doubt; see the notes after the results.", "values": {"mean_charges_e": {"Mo": 0.6, "Co": -0.45, "Si": -0.15}, "charges_of_unlike_sites_e": {"Co1": -0.43, "Co2": -0.51, "Co3": -0.42, "Si1": -0.03, "Si2": -0.3, "Si3": -0.12}, "mean_basin_volumes_Å3": {"Mo": 14.0, "Co": 11.4, "Si": 11.9}}, "structure": {"cell": {"a": 6.034, "b": 3.588, "c": 10.365, "beta": 90.29}, "sites": [["Mo", "2e", 0.0201, 0.25, 0.2082], ["Mo", "2e", 0.5271, 0.25, 0.1193], ["Mo", "2e", 0.6516, 0.25, 0.4224], ["Co", "2e", 0.0096, 0.25, 0.587], ["Co", "2e", 0.1442, 0.25, 0.9604], ["Co", "2e", 0.6401, 0.25, 0.7052], ["Si", "2e", 0.2312, 0.25, 0.4112], ["Si", "2e", 0.2698, 0.25, 0.7487], ["Si", "2e", 0.7701, 0.25, 0.9179]], "relaxed_in": "r²SCAN", "starting_structure": "a calculated one from the Alexandria database"}, "ground_state": {"method": "r²SCAN", "program": "our DFT code", "energy_above_hull_meV_per_atom": 47, "magnetic_order": "antiferromagnetic", "kind_of_order_is_decided_in_this_method": false}, "notes_on_the_results": {"notes": ["The remaining notes are on the crystal's structure and ground state.", "The crystal lies 47 meV per atom above another structure of this formula, one from our own calculations in space group Cmcm.", "The magnetic order is undecided, since the lowest states are too close to rank with confidence."]}, "run_times": {"this_property": ["Our DFT code, r²SCAN single point with Bader charges (36 atoms, 216 k-points, spin-polarised): 7.3 min on 16 vCPUs (Intel Xeon)."]}}